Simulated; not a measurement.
{"material": "amorphous Ge₄₄Se₅₆", "family": "selector and phase-change alloys", "design": {"base": "Se", "second": "Ge", "second_percent": 44, "third": null, "third_percent": 0, "fourth": null, "fourth_percent": 0}, "nominal_atomic_percent": {"Ge": 44.0, "Se": 56.0}, "method": "One cell of this glass, which learned potentials quenched from the melt and DFT then relaxed. One cell's values scatter about the glass's. The melts were cooled under a load, which was chosen to bring six trial glasses near their measured densities. So fast a quench leaves more disorder than a real glass has, and the composition may really crystallise or unmix. VASP then calculated the cells in r²SCAN+rVV10 at one k-point, without spin. A learned potential proposes how the ions follow a strain or a field, and directions in which it slides are pinned. That can leave one cell's modulus a fifth too high. The moduli are Voigt's averages, an upper bound. Neighbours are counted within 0.4 Å of the sum of their covalent radii but not across four-membered rings, and their means are over the atoms. The mean bond length averages each kind of bond's median. The formation energy is from the elements' crystals and molecules, with no correction. The electrons' responses are plain r²SCAN's. The spectrum is of independent electrons on a finer mesh, with the empty bands raised by HSE06's shift. Tauc's line is fitted where α is 100,000 to 400,000 per cm. The index is at 1550 nm, from that spectrum alone. The index leaves out the defects' absorption, below the Tauc gap or under 0.25 eV in r²SCAN. A nearly gapless cell's index can be a fifth from the others'.", "check_against_measurements": {"summary": "Against measurements on chalcogenide films and glasses, this method's mean error, and its root-mean-square error in a change, were: density 3% low and 4% (32 cases, and 1 with no value); Young's modulus 14% low and 20% (32 cases); index 7% high and 11% (18 cases); dielectric constant κ 4% high and 24% (8 cases, and 2 with no value); Tauc gap 22% low and 29% (27 cases). Over amorphous materials of all sorts, they were 1% high and 2% for 50 bond lengths, and 1% high and 13% for 53 coordination numbers. Between like materials the Tauc gap did no better than predicting no change. There were too few cases to judge dielectric constant κ. No formation energy or thermal conductivity was compared.", "properties": {"density": {"bar": "met", "least_change_taken_as_resolved": "10%"}, "Young's modulus": {"bar": "missed, with an error in a change of 20%, against a bar of 13% and 44% for predicting no change", "least_change_taken_as_resolved": "22%"}, "refractive index": {"bar": "missed, with an error in a change of 11%, against a bar of 3.5% and 22% for predicting no change", "least_change_taken_as_resolved": "13%"}, "mean bond length": {"bar": "missed, with an error in a change of 2.7% among films, against a bar of 2% and 22% for predicting no change", "least_change_taken_as_resolved": "4%"}, "mean coordination number": {"bar": "missed, with an error in a change of 13% (15% among films), against a bar of 10% and 69% for predicting no change", "least_change_taken_as_resolved": "17%"}}, "failed": {"Tauc gap, between like materials": "an error in a change of 29%, against a bar of 9% and 24% for predicting no change"}}, "atoms_in_the_cell": {"Ge": 44, "Se": 56}, "density_g_per_cm3": 4.554, "youngs_modulus_gpa": 22.815, "mean_coordination": 2.86, "mean_bond_length_angstrom": 2.461, "formation_energy_ev_per_atom": -0.154, "bulk_modulus_gpa": 18.911, "shear_modulus_gpa": 8.782, "failures": [], "structure_from_the_learned_potential": {"cubic_cell_side_angstrom": 13.969, "positions_angstrom": {"Ge": [[7.554, 8.326, 8.996], [4.308, 13.302, 6.845], [6.498, 2.555, 13.809], [4.201, 13.512, 0.853], [11.793, 12.59, 6.884], [8.054, 7.445, 5.632], [6.839, 4.509, 12.103], [13.076, 9.479, 11.347], [0.822, 6.744, 1.732], [3.977, 0.69, 8.869], [5.868, 1.891, 9.884], [10.487, 8.852, 0.631], [3.895, 8.173, 0.994], [3.055, 11.689, 2.471], [0.22, 4.642, 8.206], [11.484, 5.058, 0.574], [9.131, 2.006, 10.055], [6.794, 4.941, 3.47], [1.539, 10.115, 6.859], [6.901, 10.407, 1.297], [5.56, 10.346, 11.447], [12.103, 13.417, 10.089], [9.1, 5.554, 2.921], [11.757, 9.481, 9.074], [7.061, 4.91, 8.749], [5.035, 7.899, 11.638], [6.81, 13.038, 3.991], [3.608, 11.225, 9.926], [9.472, 10.776, 4.246], [2.338, 7.641, 9.005], [0.792, 1.575, 1.581], [0.46, 12.697, 4.541], [11.965, 1.435, 13.539], [11.935, 12.016, 13.211], [9.254, 1.778, 2.535], [12.764, 4.101, 2.606], [13.956, 4.701, 12.387], [13.253, 1.307, 7.553], [10.836, 6.629, 8.05], [12.208, 12.057, 1.79], [4.568, 2.426, 3.067], [2.289, 2.335, 5.828], [5.058, 4.581, 6.285], [0.155, 8.537, 0.038]], "Se": [[6.345, 11.709, 13.334], [11.776, 4.665, 8.84], [10.471, 3.875, 3.816], [13.932, 2.27, 5.491], [13.282, 6.329, 3.506], [0.029, 12.979, 7.791], [9.143, 13.197, 4.325], [7.837, 9.447, 6.763], [2.822, 10.221, 0.51], [8.839, 2.409, 0.263], [12.071, 8.328, 6.96], [13.873, 2.399, 9.504], [7.14, 6.935, 12.018], [3.031, 4.267, 4.706], [7.421, 2.398, 8.129], [6.286, 8.127, 1.27], [10.539, 11.636, 8.711], [5.974, 10.851, 3.487], [7.265, 0.917, 11.471], [4.687, 7.483, 9.315], [11.484, 3.571, 12.592], [9.993, 7.966, 9.872], [9.025, 5.599, 6.82], [4.002, 10.985, 7.462], [3.209, 1.784, 0.886], [11.582, 1.002, 1.854], [1.18, 4.619, 0.626], [3.384, 6.89, 12.995], [0.706, 12.867, 1.978], [9.255, 10.963, 1.575], [10.729, 10.143, 12.341], [1.725, 9.71, 10.097], [6.568, 13.44, 6.313], [13.66, 11.952, 11.487], [5.858, 6.75, 4.801], [3.096, 0.212, 4.957], [12.634, 9.516, 1.805], [7.395, 10.578, 10.0], [6.706, 3.153, 4.996], [5.413, 4.423, 1.656], [0.285, 1.194, 13.145], [2.688, 13.427, 10.412], [1.198, 5.933, 10.172], [12.022, 11.28, 4.951], [1.669, 10.532, 4.362], [4.987, 4.014, 10.529], [3.117, 2.738, 8.015], [12.457, 6.726, 13.056], [6.229, 0.421, 2.083], [2.166, 7.756, 6.665], [8.796, 4.458, 10.627], [2.918, 7.185, 2.876], [9.551, 7.71, 3.811], [10.569, 13.836, 12.319], [9.213, 5.841, 0.608], [10.984, 0.863, 6.906]]}}, "structure_relaxed_by_dft": {"cubic_cell_side_angstrom": 14.057, "positions_angstrom": {"Ge": [[7.428, 8.445, 9.062], [4.255, 13.39, 6.829], [6.735, 2.543, 13.9], [4.539, 13.17, 1.058], [11.813, 12.836, 7.208], [7.984, 7.492, 5.693], [6.815, 4.588, 12.239], [13.122, 9.494, 11.607], [0.888, 6.709, 1.801], [4.061, 0.691, 8.872], [5.988, 1.874, 9.928], [9.937, 9.366, 0.81], [3.907, 8.175, 0.912], [3.099, 11.51, 2.633], [0.039, 4.874, 8.167], [11.731, 5.152, 0.585], [9.287, 2.159, 10.119], [6.889, 4.881, 3.328], [1.012, 10.18, 6.554], [7.234, 10.387, 0.902], [5.262, 10.472, 11.39], [12.305, 13.609, 10.428], [9.186, 5.657, 2.845], [11.749, 9.586, 9.31], [7.079, 5.017, 8.936], [4.831, 7.983, 11.628], [7.026, 13.038, 3.981], [3.43, 11.337, 9.827], [9.552, 11.002, 4.435], [2.191, 7.85, 8.892], [1.381, 1.297, 1.489], [13.935, 12.58, 3.766], [12.269, 1.437, 13.807], [12.108, 12.023, 13.493], [9.518, 1.818, 2.566], [12.953, 4.136, 2.647], [0.191, 4.564, 12.511], [13.402, 1.464, 7.614], [10.747, 6.705, 8.294], [12.358, 11.573, 1.941], [4.697, 2.2, 2.851], [2.356, 2.318, 5.875], [5.268, 4.415, 6.19], [0.042, 8.486, 0.141]], "Se": [[5.961, 11.968, 13.226], [11.735, 4.722, 9.009], [10.597, 3.994, 3.796], [0.013, 2.43, 5.548], [13.544, 6.306, 3.667], [0.028, 13.224, 7.897], [9.252, 13.431, 4.714], [7.707, 9.516, 6.797], [2.823, 10.211, 0.499], [9.057, 2.754, 0.348], [11.948, 8.394, 7.17], [14.01, 2.649, 9.521], [6.976, 7.037, 11.968], [3.212, 4.18, 4.708], [7.544, 2.511, 8.201], [6.232, 8.162, 1.208], [10.661, 12.003, 9.169], [6.442, 10.848, 3.29], [7.475, 0.925, 11.468], [4.537, 7.556, 9.274], [11.772, 3.536, 12.761], [9.907, 8.097, 10.077], [8.95, 5.69, 6.972], [3.747, 11.131, 7.417], [3.675, 1.357, 0.419], [11.879, 0.949, 2.003], [1.264, 4.569, 0.716], [3.255, 6.888, 13.008], [1.248, 12.821, 1.543], [9.93, 11.694, 1.875], [10.747, 10.262, 12.568], [1.556, 9.848, 10.077], [6.505, 13.587, 6.246], [13.791, 11.945, 11.721], [5.885, 6.642, 4.74], [2.827, 0.088, 5.089], [12.323, 9.105, 1.861], [7.261, 10.673, 10.156], [6.876, 3.008, 4.765], [5.444, 4.278, 1.552], [0.454, 1.183, 13.199], [2.743, 13.558, 10.461], [0.91, 6.29, 10.079], [11.891, 11.258, 5.515], [1.011, 10.342, 4.099], [4.983, 3.913, 10.693], [3.174, 2.752, 8.061], [12.748, 6.644, 13.003], [6.558, 0.36, 2.038], [2.02, 7.929, 6.543], [8.828, 4.577, 10.811], [3.003, 7.148, 2.823], [9.488, 7.774, 3.892], [10.783, 13.917, 12.688], [9.56, 6.202, 0.581], [11.1, 1.045, 7.046]]}}, "run_times": ["melt and quench on a learned NEP in LAMMPS, and an anneal on PET-MAD-S 1.6, 6 runs (100 atoms): 723 to 1,231 s each on 4 vCPUs (AMD EPYC, Intel Xeon).", "r²SCAN+rVV10 relaxation in VASP, 6 runs (100 atoms): 414 to 1,139 s each on 16 vCPUs (AMD EPYC, Intel Xeon).", "r²SCAN response to a field in VASP, 4 runs (100 atoms): 1,394 to 2,604 s each on 16 vCPUs (AMD EPYC, Intel Xeon).", "r²SCAN+rVV10 force constants in VASP, 4 runs (100 atoms): 352 to 466 s each on 16 vCPUs (Intel Xeon).", "r²SCAN+rVV10 elastic constants in VASP, 6 runs (100 atoms): 584 to 890 s each on 16 vCPUs (AMD EPYC, Intel Xeon).", "HSE06 levels in VASP, 4 runs (100 atoms): 144 to 190 s each on 16 vCPUs (AMD EPYC, Intel Xeon).", "r²SCAN optical spectrum in VASP, 4 runs (100 atoms): 378 to 600 s each on 16 vCPUs (AMD EPYC, Intel Xeon)."]}